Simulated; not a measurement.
{"formula": "K3TlMn2Br9", "space_group": "P-3m1", "property": "orbital make-up of the electronic states", "method": {"name": "r²SCAN+U+rVV10 (U = 1.7 eV on Mn), with Löwdin's projections of the states", "program": "our DFT code", "known_error": "In our tests on eleven compounds of Cr to Ni, VASP's U, which acts on other orbitals than our DFT code's, gave the d states 1 to 9 points more of the valence edge, in one made the lowest empty state another band's, and moved the d states' centre up by up to 0.4 eV and the anion's p down by up to 0.6 in the five where those were compared, while another choice of orbitals often changes a share by 10 to 60% of itself."}, "notes": ["Our DFT code projects the states on free atoms' orbitals, made orthogonal by Löwdin's method, and our own script averages over energy, so counts and shares are approximate.", "A shell's centre is the mean energy of the middle 80% of its filled states, over all its element's atoms, and its marks are the means around their 10% and 90% points. Its count includes its share of the bonds, so a formally empty shell has one too.", "Energies are from the Fermi level, and states are counted down to −12 eV, or −17 for K 3p, Tl 6s, Tl 6p and Br 4p. A shell may have gaps between its marks, so its centre is a mean and needn't be a level. Weight in a distant band can pull a mark far out, and the centre too.", "The U lowers the filled states of the shell that it acts on and raises the empty ones, so these figures depend on its size.", "Densities of states are of both spins, and are converged to about 5%, except beside narrow peaks and in dips. Those at the Fermi level are averaged over about 0.1 eV, so beside a steep edge they take in its tail.", "The empty d shell of K isn't projected on, though those of Ca, Sr and Ba are. So the other atoms' figures take in part of that weight, and can read up to about a fifth higher than they would beside one of those three.", "The rest of the states lies in shells that aren't named, such as most elements' outer s, or in no orbital, as between the atoms. Most metals' empty p shells aren't projected on, so their neighbours' counts and shares take in part of that weight.", "These states are calculated without spin–orbit coupling, which would split Br 4p and Tl 6p.", "The remaining notes are on the crystal's structure and ground state.", "r²SCAN+U+rVV10 can choose the wrong magnetic order, or give one to a crystal that really has none."], "caution": "Some of these results are doubtful; see the notes after them.", "values": {"filled_shells": {"K 3p": {"electrons_per_atom": 6.0, "centre_eV": -13.34, "lower_mark_eV": -13.4, "upper_mark_eV": -13.2}, "Tl 6s": {"electrons_per_atom": 1.6, "centre_eV": -4.35, "lower_mark_eV": -7.4, "upper_mark_eV": -0.1}, "Tl 6p": {"electrons_per_atom": 1.2, "centre_eV": null, "lower_mark_eV": null, "upper_mark_eV": -1.6}, "Mn 3d": {"electrons_per_atom": 5.2, "centre_eV": -3.62, "lower_mark_eV": -4.5, "upper_mark_eV": -1.4}, "Br 4p": {"electrons_per_atom": 5.6, "centre_eV": -2.13, "lower_mark_eV": -4.1, "upper_mark_eV": -1.0}}, "states_at_the_fermi_level_per_eV_per_atom": 0.12, "mean_states_per_eV_per_atom_in_ranges_from_the_fermi_level": {"−1.5 to 0 eV": 0.78, "−0.3 to 0 eV": 0.2, "0 to 0.3 eV": 0.032, "0 to 1.5 eV": 0.045}, "shares_at_the_fermi_level_percent": {"Br 4p": 49, "Tl 6s": 37, "Mn 3d": 8, "the rest": 5}, "states_at_the_fermi_level_per_eV_per_atom_of_its_element": {"Tl 6s": 0.65, "Tl 6p": 0.001, "Mn 3d": 0.072, "Br 4p": 0.096}}, "structure": {"cell": {"a": 7.61, "c": 9.682}, "sites": [["K", "1a", 0, 0, 0], ["K", "2d", "1/3", "2/3", 0.2912], ["Tl", "1b", 0, 0, 0.5], ["Mn", "2d", "1/3", "2/3", 0.8405], ["Br", "3e", 0.5, 0, 0], ["Br", "6i", 0.1711, 0.8289, 0.6886]], "relaxed_in": "r²SCAN+U+rVV10 (U = 1.7 eV on Mn)", "starting_structure": "a calculated one from the Alexandria database"}, "ground_state": {"method": "r²SCAN+U+rVV10", "program": "our DFT code", "energy_above_hull_meV_per_atom": 87, "magnetic_order": "antiferromagnetic"}, "notes_on_the_results": {"notes": ["Part of Tl 6p lies far down, among the s bands, which pull its lower mark down to −14.4 eV, and can pull its centre too, which comes out at −6.28 eV, so neither is given as a value.", "Averaged over about 0.1 eV, the curve that gives the ranges' means has 0.232 at its own Fermi level, so the figures at the Fermi level depend much on how the states are smeared and sampled.", "Within 1.5 eV of the Fermi level the density of states, per eV and atom and averaged over about 0.1 eV, is highest (2.01) at −1.40 eV. It stays above half of that from −2.18 to −1.12 eV, which reaches beyond those 1.5 eV. Within 1.5 eV of the Fermi level it is lowest (0.000) at the upper end of that range.", "The remaining notes are on the crystal's structure and ground state.", "The crystal's relaxation moved far from the starting structure.", "The electrons with a U may settle in several states, and this is the lowest that a search found in this cell.", "The ground state's Fermi level lies about 1.0 eV below a gap of about 2.4 eV, with 2 holes between them for every 30 atoms.", "The crystal comes out as a metal with its U, which suits insulators: a U favours moments, and an order of charges or orbitals that would open a gap can be missed."]}, "run_times": {"this_property": ["Our DFT code, r²SCAN+U+rVV10 single point with density of states (30 atoms, 108 k-points, 400-point k-mesh for the density of states, spin-polarised): 4.9 min on 16 vCPUs (Intel Xeon)."]}}